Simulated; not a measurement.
{"material": "amorphous Hf₅₄Si₂₄La₁₁Ti₁₁ oxide", "nominal_atomic_percent": {"Hf": 18.34, "La": 3.74, "O": 66.04, "Si": 8.15, "Ti": 3.74}, "how_its_cells_were_made": "The learned potential PET-MAD-S 1.6 cooled 6 melts of about 100 atoms (starting temperature 4100 to 4400 K) at 89 to 98 K/ps, with its pressure corrected to DFT's, to 45% of their starting temperature, and then to 300 K in a few ps. VASP, in r²SCAN+rVV10 without spin, then relaxed each glass's atoms and volume at 0 K. Springs kept the hot anions from pairing. So fast a quench leaves more disorder than a real glass has, and the composition may really crystallise or unmix.", "cell": "Number 4 of 6. One cell's values scatter about the glass's.", "atoms_in_the_cell": {"Hf": 18, "La": 4, "O": 66, "Si": 8, "Ti": 4}, "structure": {"method": "A learned potential's quench, last relaxed in r²SCAN+rVV10 by our DFT code.", "cubic_cell_side_angstrom": 11.107, "positions_angstrom": {"Hf": [[6.04, 3.7, 4.66], [3.74, 1.9, 6.11], [5.83, 6.48, 7.4], [9.97, 0.26, 5.68], [6.31, 0.35, 9.53], [10.04, 9.36, 9.66], [9.19, 1.49, 8.89], [8.43, 6.19, 5.33], [10.7, 3.49, 10.86], [5.54, 1.28, 1.43], [2.89, 3.43, 0.76], [2.49, 10.15, 5.37], [9.07, 4.98, 2.41], [2.93, 4.88, 3.99], [8.4, 10.99, 0.97], [4.43, 9.37, 7.92], [6.78, 0.23, 6.15], [0.26, 0.21, 0.65]], "La": [[1.21, 1.66, 3.29], [10.85, 9.0, 3.21], [2.54, 0.99, 9.42], [7.17, 4.24, 10.33]], "O": [[3.07, 3.59, 9.93], [3.72, 9.27, 4.15], [4.54, 4.69, 0.81], [2.13, 6.23, 2.75], [1.3, 8.33, 5.35], [4.44, 7.67, 6.79], [9.55, 9.34, 5.05], [4.35, 10.69, 9.52], [0.64, 10.64, 9.92], [9.88, 7.08, 6.37], [5.12, 11.03, 2.76], [7.34, 1.49, 8.11], [6.19, 9.97, 4.88], [10.46, 7.53, 10.05], [1.83, 1.89, 7.02], [0.54, 2.57, 9.14], [7.38, 7.62, 6.38], [5.74, 8.39, 2.72], [2.31, 9.49, 7.43], [5.79, 1.94, 5.55], [10.92, 3.83, 6.86], [1.05, 4.46, 1.09], [4.24, 2.43, 8.06], [0.63, 10.86, 4.81], [9.19, 4.67, 0.48], [7.61, 1.48, 1.99], [6.98, 5.27, 1.63], [1.19, 2.03, 0.57], [6.2, 2.08, 10.62], [8.22, 9.33, 2.25], [7.88, 3.67, 3.75], [10.66, 9.23, 7.67], [7.29, 6.15, 8.96], [8.49, 10.51, 6.87], [0.22, 5.05, 9.76], [10.67, 6.41, 2.17], [8.39, 10.86, 9.87], [4.05, 11.01, 6.6], [5.63, 3.09, 2.58], [9.07, 3.36, 9.43], [6.77, 5.11, 5.96], [5.71, 8.01, 9.0], [2.27, 4.27, 7.67], [6.45, 10.8, 0.4], [10.44, 2.26, 4.79], [1.44, 7.06, 8.53], [9.89, 4.92, 4.65], [1.25, 4.01, 4.68], [10.04, 9.75, 0.57], [8.34, 8.51, 8.79], [6.17, 10.3, 7.79], [4.06, 3.83, 5.4], [8.27, 1.0, 4.81], [2.93, 0.95, 4.57], [10.36, 1.07, 7.4], [10.05, 3.18, 2.39], [9.94, 0.51, 2.5], [3.72, 1.62, 0.67], [9.77, 1.43, 11.05], [2.93, 3.4, 2.81], [7.34, 7.73, 0.11], [8.22, 6.76, 3.41], [1.46, 6.84, 0.2], [5.02, 5.29, 3.49], [1.24, 10.54, 2.15], [4.83, 5.01, 8.35]], "Si": [[1.03, 3.17, 7.7], [7.21, 7.66, 9.6], [5.19, 9.68, 3.63], [3.66, 3.92, 8.47], [1.04, 6.04, 1.56], [10.87, 3.79, 5.25], [0.64, 6.57, 9.88], [5.53, 4.67, 2.06]], "Ti": [[0.99, 8.19, 7.13], [7.29, 7.86, 2.03], [8.87, 1.99, 3.24], [8.92, 8.66, 6.75]]}}, "density": {"method": "The volume that VASP's r²SCAN+rVV10 gave after the learned potential's quench.", "known_error": "It was 4% from the measured density (root mean square) in 45 oxide glasses and dense films.", "g_per_cm3": 6.35}, "thermal_conductivity": {"method": "Calculated by the harmonic theory of Allen and Feldman, in r²SCAN+rVV10 without spin, by our plane-wave PAW DFT code. That relaxed the cell's atoms again at its volume, to 0.003 eV/Å, and found its force constants by perturbation theory, at 500 eV and Γ. They were interpolated to 4×4×4 wavevectors, with the long-ranged forces of the Born charges. A mode's diffusivity sums its couplings to the others by the heat flux, and we gave that sum's delta function a Gaussian's standard deviation of 1.2 meV, which is four spacings of the lower half of the modes. The modes have Bose–Einstein statistics, and the structure is frozen at every temperature. Anharmonicity, the long free paths of sound waves, any electrons' heat and a film's interfaces are left out.", "known_error": "It usually reads low, and it failed its check on films. For about 55 bulk oxide glasses at room temperature, it gave a median 0.8 of the measured value, and 0.65 to 1.1 for eight in ten. About a quarter of those were measured as diffusivities, which we multiplied by our own heat capacities. For 19 oxide and nitride films the median was 0.8 too, but that range was 0.5 to 1.6, and it predicted the changes between one laboratory's films no better than assuming none. In–Zn and In–Ga–Zn oxides read 0.45 to 0.75, and no oxide of Hf or Zr could be checked. Other temperatures are nearly unchecked, and the cold values can be much lower still, as Si₃N₄'s was at 100 K.", "cautions": ["Some of these results are doubtful; see the notes after them."], "at_300_k_w_per_m_k": 0.6, "along_x_y_and_z_at_300_k_w_per_m_k": [0.641, 0.552, 0.608], "by_temperature_w_per_m_k": {"100 K": 0.299, "150 K": 0.407, "200 K": 0.492, "250 K": 0.554, "300 K": 0.6, "400 K": 0.66, "500 K": 0.694, "600 K": 0.715}, "notes_on_the_results": {"cautions": ["In this cell, some interpolated modes away from Γ are imaginary, and are left out."]}}, "dielectric_response": {"method": "Perturbation theory in r²SCAN+rVV10 by our DFT code, on a shifted 2×2×2 mesh, with the ions' part from the harmonic modes at Γ. One soft mode can dominate that part in a cell.", "known_error": "These weren't themselves checked against measurements. In 356 oxide cells both constants were a median 2% above those of a method in VASP, whose static constant erred by about 25% against measured oxides. That one was 1.6 to 1.8 times too high for five of nine films with much La or Zr, and only 0.4 to 0.6 of the four highest measured constants, those of Nb₂O₅, SrTa₂O₆, LaLuO₃ and a bismuth borate.", "electronic_dielectric_constant": 3.66, "static_dielectric_constant": 15.4, "mean_born_charges_e": {"Hf": 4.69, "La": 4.1, "O": -2.23, "Si": 3.56, "Ti": 4.47}}, "run_times": ["r²SCAN+rVV10 relaxation, perturbation theory with a field and Allen–Feldman sums in our DFT code (100 atoms): 684 s on 16 vCPUs (AMD EPYC)."]}